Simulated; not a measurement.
{"formula": "CsMnCl4", "space_group": "C2/m", "property": "relaxed structure and formation energy", "method": {"name": "r²SCAN+U+rVV10 (U = 1.7 eV on Mn)", "program": "dft", "known_error": "On oxides and halides with a U in our tests, it missed measured formation enthalpies by 0.03 eV per atom and volumes by 2% on average. Its competing phases and elements may have used any of our builds. Put on one zero, their energies agreed within 0.13 meV per atom in nine of ten, but about one magnetic run in fifty ended in another state."}, "notes": ["A learned potential took the relaxation's first steps, and DFT finished it. No distortion of lower symmetry was looked for, except any that an order of spins or orbitals brings, so the crystal may be unstable against one.", "The hull is built from a list of measured and predicted phases of these elements, in the same method. Most of those were relaxed by a learned potential and then loosely by DFT, which in a few left the potential's cell as it was.", "The energies of the metals with a U, and of O₂, F₂ and Cl₂, each have a shift that is fitted to measured formation enthalpies.", "A label such as Cl1 counts that element's sites, in the structure's order.", "The formation energy is relative to bcc Cs, Mn's fitted energy and Cl₂'s fitted energy.", "Its gap is called direct or indirect in the zone of the magnetic cell, which is twice as large as the crystal's primitive cell and folds its bands.", "In our tests on five chlorides and bromides, the gap in r²SCAN with a U was up to 1.5 eV too narrow.", "r²SCAN+U+rVV10 can choose the wrong magnetic order, or give one to a crystal that really has none."], "caution": "Some of these results are doubtful; see the notes after them.", "structure": {"cell": {"a": 12.384, "b": 6.802, "c": 9.014, "beta": 110.59}, "sites": [["Cs", "4i", 0.172, 0, 0.7472], ["Mn", "4i", 0.489, 0, 0.7974], ["Cl", "4g", 0, 0.2693, 0], ["Cl", "4i", 0.3137, 0, 0.1667], ["Cl", "8j", 0.0948, 0.2641, 0.377]], "relaxed_in": "r²SCAN+U+rVV10 (U = 1.7 eV on Mn)", "before_relaxation": {"source": "a calculated one from the Alexandria database", "space_group": "C2/m", "cell": {"a": 13.85, "b": 6.872, "c": 9.654, "beta": 113.99}, "sites": [["Cs", "4i", 0.1744, 0, 0.7394], ["Mn", "4i", 0.4918, 0, 0.8098], ["Cl", "4g", 0, 0.2754, 0], ["Cl", "4i", 0.3278, 0, 0.1443], ["Cl", "8j", 0.0793, 0.2652, 0.3598]]}}, "values": {"formation_energy_eV_per_atom": -1.596, "energy_above_hull_meV_per_atom": 91, "band_gap_eV": 1.04, "gap_is_direct": true, "least_direct_gap_eV": 1.04, "density_g_per_cm3": 3.08, "volume_Å3_per_atom": 29.62, "magnetic_order": "antiferromagnetic", "kind_of_order_is_decided_in_this_method": true, "net_moment_μB_per_formula_unit": 0.0, "dimensions_of_bonding": 3, "is_polar": false, "nearest_neighbours_Å": {"Mn–Cl": 2.23, "Cs–Cl": 3.48}, "neighbours": {"Cs": "11 Cl at 3.48 to 4.06 Å and 1 Mn at 3.79 Å [2 more Cl at 4.20 Å]", "Mn": "5 Cl (2 at 2.23, 1 at 2.35 and 2 at 2.38 Å) [MnCl₅ square pyramid]", "Cl1": "2 Mn at 2.38 Å (97° apart) and 2 Cs at 4.06 Å", "Cl2": "1 Mn at 2.35 Å and 3 Cs (2 at 3.48 and 1 at 3.57 Å)", "Cl3": "1 Mn at 2.23 Å and 3 Cs (1 at 3.58, 1 at 3.61 and 1 at 3.80 Å)"}, "shortest_distances_of_other_pairs_Å": {"Mn–Mn": 3.57}, "lowest_mixture_of_other_formulas": [{"formula": "Cs2MnCl6", "space_group": "Fm-3m", "share_of_atoms": 0.75, "formation_energy_eV_per_atom": -1.705, "structure_is_from": "the Materials Project"}, {"formula": "MnCl2", "space_group": "R-3m", "share_of_atoms": 0.25, "formation_energy_eV_per_atom": -1.635, "structure_is_from": "the Materials Project"}], "energy_above_that_mixture_meV_per_atom": 91}, "notes_on_the_results": {"notes": ["Through its 5 Cl, Mn shares an edge with 1 Mn. That count leaves out Cs.", "Another structure of this formula, one built by analogy with a form of CsFeCl₄, in space group Pnma, lies 18 meV per atom below the crystal. That structure has a formation energy of −1.614 eV per atom and 27.7 Å³ per atom, and is listed with 24 atoms in its primitive cell. On its own mesh of k-points, that structure's gap is 0.5 eV in r²SCAN+U+rVV10 (a full calculation may find another magnetic order, and a gap that differs by about 1 eV).", "Occupations of the d shells' natural orbitals, out of 1 for each spin, with U = 1.7 eV on Mn: Mn, majority 1.00 × 3, 0.99, 0.60 and minority 0.24, 0.14, 0.08 × 2, 0.07.", "The electrons with a U may settle in several states, and this is the lowest that a search found in this cell."]}, "run_times": {"relaxation_and_ground_state": ["The learned potential PET-OMat, first guess at the structure, which DFT may not use (12 atoms): 10 s on 4 vCPUs (Intel Xeon).", "r²SCAN+U+rVV10 single point, 2 runs (12 atoms, 30 k-points, spin-polarised): 11 to 24 s each on 4 vCPUs.", "r²SCAN+U+rVV10 single point, 27 runs (spin-polarised): from 7 s (24 atoms, 36 k-points, light settings) to 1.9 min (24 atoms, 64 k-points) on 16 vCPUs, summing to 9.8 min.", "r²SCAN+U+rVV10 search for the lowest filling of the orbitals, 2 runs (spin-polarised, light settings): 19 s (24 atoms, 4 k-points) and 38 s (12 atoms, 12 k-points) on 4 vCPUs (AMD EPYC).", "r²SCAN+U+rVV10 relaxation, 2 runs (12 atoms, spin-polarised): 16 s (72 k-points, 2 steps) and 30 s (60 k-points, 8 steps) on 16 vCPUs (Intel Xeon).", "r²SCAN+U+rVV10 single point with band energies, 2 runs (24 atoms, 64 k-points, spin-polarised): 68 s (bands at 7 k-points) and 91 s (bands at 94 k-points) on 16 vCPUs (Intel Xeon).", "Together these used 3.6 vCPU-hours."]}}